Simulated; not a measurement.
{"formula": "K3Bi5(PO4)6", "space_group": "C2/c", "property": "band gap", "method": {"name": "HSE06, without phonons or spin–orbit coupling, but for the values that name the coupling", "program": "dft", "known_error": "In our tests on 56 compounds of Tl, Pb or Bi, HSE06 without spin–orbit coupling missed the measured gap by 0.5 eV on average, and was usually too wide."}, "notes": ["HSE06's band edges were sought on its k-mesh, at points where the ground state's bands lie at or near their edges, and where its own levels pointed to a narrower gap. So a place that symmetry doesn't fix is usually taken from those bands, and is only rough.", "The change that spin–orbit coupling makes to the gap is from HSE06 made self-consistent with it.", "HSE06's band edges weren't searched for again with the coupling, so its gap with that may really be narrower.", "In our tests on 16 gaps under 4 eV, HSE06 with the coupling was 0.2 eV narrower than measured on average, and it can be 1 eV narrower in an ionic crystal.", "Coordinates of k are in the reciprocal axes of the conventional cell."], "caution": "The crystal's structure or ground state is in some doubt; see the notes after the results.", "structure": {"cell": {"a": 17.656, "b": 6.976, "c": 18.73, "beta": 113.51}, "sites": [["K", "4e", 0, 0.1914, 0.25], ["K", "8f", 0.0772, 0.0964, 0.0708], ["Bi", "4e", 0, 0.6492, 0.25], ["Bi", "8f", 0.1367, 0.4016, 0.4723], ["Bi", "8f", 0.2249, 0.1066, 0.7961], ["P", "8f", 0.0712, 0.4186, 0.6172], ["P", "8f", 0.1289, 0.0849, 0.9083], ["P", "8f", 0.2166, 0.3984, 0.3496], ["O", "8f", 0.0015, 0.4492, 0.1179], ["O", "8f", 0.0533, 0.3107, 0.541], ["O", "8f", 0.0799, 0.1206, 0.8176], ["O", "8f", 0.0889, 0.2746, 0.685], ["O", "8f", 0.0927, 0.1046, 0.4231], ["O", "8f", 0.1168, 0.2443, 0.9571], ["O", "8f", 0.1285, 0.4542, 0.3402], ["O", "8f", 0.1463, 0.4483, 0.1296], ["O", "8f", 0.2112, 0.2369, 0.2909], ["O", "8f", 0.219, 0.0681, 0.9152], ["O", "8f", 0.2368, 0.1582, 0.5654], ["O", "8f", 0.2401, 0.0667, 0.1735]], "relaxed_in": "r²SCAN", "starting_structure": "a calculated one from the Materials Project"}, "values": {"band_gap_eV": 5.62, "gap_type": "indirect", "valence_top_at": "zone-boundary point k = (0.5, 0.5, 0)", "conduction_bottom_at": "near k = (0, 0.42, 0)", "least_direct_gap_eV": 5.66, "least_direct_gap_at": "near k = (0.14, 0.44, −0.02)", "band_gap_with_spin_orbit_eV": 4.74, "gap_type_with_spin_orbit": "indirect, but nearly direct", "least_direct_gap_with_spin_orbit_eV": 4.76}, "ground_state": {"method": "r²SCAN", "program": "dft", "energy_above_hull_meV_per_atom": 0, "band_gap_eV": 4.74, "band_gap_with_spin_orbit_eV": 3.87, "magnetic_order": "none"}, "notes_on_the_results": {"notes": ["At their nearest, the two edges' k-points lie 0.21 Å⁻¹ apart.", "The remaining notes are on the crystal's structure and ground state.", "The ground state's band edges weren't searched for again with spin–orbit coupling, so its gap with that may be too wide."]}, "run_times": {"this_property": ["HSE06 single point with band energies, 2 runs (76 atoms): 48 s (5 k-points, bands at 3 k-points) and 79 s (9 k-points, bands at 7 k-points) on 32 vCPUs (AMD EPYC).", "HSE06+SOC single point with band energies (76 atoms, 5 k-points, bands at 3 k-points): 9.3 min on 32 vCPUs (AMD EPYC).", "Together these used 6.1 vCPU-hours."]}}